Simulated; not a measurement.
{"formula": "Ba2Ag7In", "space_group": "P-4m2", "property": "Bader charges", "method": {"name": "r²SCAN, with Bader's analysis of the density", "program": "our DFT code", "known_error": "In our tests on over 100 crystals, our DFT code's and VASP's mean charges of an element differed by 0.01 e in the median, and by about 0.3 e at most, in perchlorates, where our DFT code's match a calculation with all the electrons."}, "notes": ["Sites are numbered by element in the order of the structure's list, and are given only where an element's atoms differ by 0.05 e or more.", "A Bader charge is not an oxidation state: in a salt it's usually smaller, and in an alloy it also counts how the atoms share the space.", "Our own script averages the atoms' charges, and gives any maximum of the density on a bond between two like atoms of a non-metal or metalloid to those atoms.", "Electrons between the atoms, as in an electride, count as an atom's unless the density has a maximum there."], "structure": {"cell": {"a": 4.692, "c": 11.551}, "sites": [["Ba", "2g", 0, 0.5, 0.2415], ["Ag", "1a", 0, 0, 0], ["Ag", "1b", 0.5, 0.5, 0], ["Ag", "1c", 0.5, 0.5, 0.5], ["Ag", "2g", 0, 0.5, 0.634], ["Ag", "2g", 0, 0.5, 0.8709], ["In", "1d", 0, 0, 0.5]], "relaxed_in": "r²SCAN", "starting_structure": "a calculated one from the Alexandria database"}, "values": {"mean_charges_e": {"Ba": 1.31, "Ag": -0.39, "In": 0.08}, "charges_of_unlike_sites_e": {"Ag1": -0.28, "Ag2": -0.27, "Ag3": -0.28, "Ag4": -0.54, "Ag5": -0.4}, "mean_basin_volumes_Å3": {"Ba": 28.2, "Ag": 24.6, "In": 25.8}}, "ground_state": {"method": "r²SCAN", "program": "our DFT code", "energy_above_hull_meV_per_atom": 45, "magnetic_order": "none"}, "run_times": {"this_property": ["Our DFT code, r²SCAN single point with Bader charges (10 atoms, 384 k-points): 42 s on 4 vCPUs (AMD EPYC)."]}}